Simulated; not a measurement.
{"formula": "Pt4SnSb3", "space_group": "Pmm2", "property": "relaxed structure and formation energy", "method": {"name": "r²SCAN", "program": "our DFT code", "known_error": "On compounds other than oxides and halides in our tests, it missed measured formation enthalpies by 0.06 eV per atom and volumes by 1.6% on average. Its competing phases and elements may have used one too. Put on one zero, their energies agreed within 0.13 meV per atom in nine of ten, but about one magnetic run in fifty ended in another state."}, "notes": ["A learned potential took the relaxation's first steps, and DFT finished it. No distortion of lower symmetry was looked for, except any that an order of spins or orbitals brings, so the crystal may be unstable against one.", "The values with spin–orbit coupling rest on a further run, with no atom moved. All the others leave it out. In our tests on six compounds, our DFT code and VASP differed by 0.01 eV per atom on average in the coupling's effect on the formation energy.", "The hull is built from a list of measured and predicted phases of these elements, in the same method. Most of those were relaxed by a learned potential and then loosely by DFT, which in a few left the potential's cell as it was.", "In our tests the cohesive energies of 22 transition metals missed by 0.4 eV per atom on average, and a compound carries its elements' errors in proportion.", "The states at the Fermi level are averaged over about 0.1 eV.", "A label such as Pt1 counts that element's sites, in the structure's order.", "The formation energy is relative to fcc Pt, grey Sn and rhombohedral Sb.", "Our list of phases has no other structure of this formula, so none was compared.", "r²SCAN puts grey tin, the reference for Sn, about 0.1 eV per atom too far below white tin, the metal (against the real difference in Mehl et al., arXiv:2010.07168). So a metal's formation energy can be about 0.1 eV too high for each Sn atom, as our fit to measured intermetallics also finds, with a wide scatter. That changes its energy above the hull only where elemental Sn is a competing phase."], "structure": {"cell": {"a": 4.167, "b": 5.505, "c": 7.222}, "sites": [["Pt", "2g", 0, 0.2505, 0], ["Pt", "2h", 0.5, 0.2496, 0.4987], ["Sn", "1a", 0, 0, 0.3321], ["Sb", "1b", 0, 0.5, 0.6641], ["Sb", "1c", 0.5, 0, 0.8329], ["Sb", "1d", 0.5, 0.5, 0.1688]], "relaxed_in": "r²SCAN", "before_relaxation": {"source": "a guess, made by putting other elements into another crystal's structure, and relaxing or resizing it with learned potentials", "space_group": "Pmm2", "cell": {"a": 4.178, "b": 5.494, "c": 7.224}, "sites": [["Pt", "2g", 0, 0.2501, 0], ["Pt", "2h", 0.5, 0.249, 0.4997], ["Sn", "1a", 0, 0, 0.333], ["Sb", "1b", 0, 0.5, 0.6638], ["Sb", "1c", 0.5, 0, 0.8335], ["Sb", "1d", 0.5, 0.5, 0.1686]]}}, "values": {"formation_energy_eV_per_atom": -0.476, "energy_above_hull_meV_per_atom": 8, "cohesive_energy_eV_per_atom": 4.68, "band_gap_eV": 0.0, "states_at_fermi_level_per_eV_per_atom": 0.38, "unenhanced_sommerfeld_coefficient_mJ_per_K2_per_mol_of_atoms": 0.89, "density_g_per_cm3": 12.67, "volume_Å3_per_atom": 20.71, "magnetic_order": "none", "formation_energy_with_spin_orbit_eV_per_atom": -0.441, "band_gap_with_spin_orbit_eV": 0.0, "states_at_fermi_level_with_spin_orbit_per_eV_per_atom": 0.38, "dimensions_of_bonding": 3, "is_polar": true, "nearest_neighbours_Å": {"Pt–Pt": 2.75, "Pt–Sb": 2.75, "Pt–Sn": 2.77}, "neighbours": {"Pt1": "2 Pt at 2.75 and 2.76 Å, 1 Sn at 2.77 Å and 5 Sb (2 at 2.77, 2 at 2.78 and 1 at 2.79 Å)", "Pt2": "2 Pt at 2.75 and 2.76 Å, 4 Sb (1 at 2.75, 2 at 2.77 and 1 at 2.78 Å) and 2 Sn at 2.77 Å", "Sn": "6 Pt at 2.77 Å", "Sb1": "6 Pt (4 at 2.77 and 2 at 2.79 Å)", "Sb2": "6 Pt (4 at 2.77 and 2 at 2.78 Å)", "Sb3": "6 Pt (2 at 2.75 and 4 at 2.78 Å)"}, "shortest_distances_of_other_pairs_Å": {"Sn–Sb": 3.65, "Sb–Sb": 3.66}, "lowest_mixture_of_other_formulas": [{"formula": "PtSb2", "space_group": "Pa-3", "share_of_atoms": 0.5, "formation_energy_eV_per_atom": -0.53, "structure_is_from": "the Materials Project"}, {"formula": "Pt3Sn", "space_group": "Pm-3m", "share_of_atoms": 0.333, "formation_energy_eV_per_atom": -0.393, "structure_is_from": "the Materials Project"}, {"formula": "Pt2SnSb", "space_group": "P-6m2", "share_of_atoms": 0.167, "formation_energy_eV_per_atom": -0.526, "structure_is_from": "OQMD"}], "energy_above_that_mixture_meV_per_atom": 8}, "notes_on_the_results": {"notes": ["The relaxed crystal is itself among the listed phases, one built by analogy with a form of Rh₄SnSb₃.", "No lower state came from starting with parallel spins."]}, "run_times": {"relaxation_and_ground_state": ["The learned potential PET-MAD, first guess at the structure, which DFT may not use (8 atoms): 12 s on 4 vCPUs (AMD EPYC).", "Our DFT code, r²SCAN single point, 5 runs (8 atoms): from 13 s (200 k-points, light settings) to 56 s (540 k-points) on 4 vCPUs (AMD EPYC), summing to 2.4 min.", "Our DFT code, r²SCAN relaxation, 2 runs (8 atoms): 13 s (224 k-points, 4 steps) and 20 s (540 k-points, 5 steps) on 16 vCPUs (AMD EPYC).", "Our DFT code, r²SCAN single point with band energies (8 atoms, 280 k-points, bands at 250 k-points): 16 s on 16 vCPUs (AMD EPYC).", "Our DFT code, r²SCAN single point with density of states (8 atoms, 120 k-points, 960-point k-mesh for the density of states): 48 s on 4 vCPUs (AMD EPYC).", "Our DFT code, r²SCAN+SOC single point with density of states (8 atoms, 120 k-points, 960-point k-mesh for the density of states): 44 s on 16 vCPUs (AMD EPYC).", "Together these used 38 vCPU-minutes."]}}